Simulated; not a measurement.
{"formula": "Y2Rh5ZnB2", "space_group": "P4/mbm", "property": "electric field gradients and quadrupole couplings", "method": {"name": "r²SCAN", "program": "dft", "known_error": "In our tests on 74 crystals, 83 quadrupole couplings of various elements lay typically 10% from the measured ones, and within 25% four times in five, though small ones can be far off."}, "notes": ["The gradients are for atoms at rest. Vzz is the tensor's principal value of largest size. A coupling is the size of eQVzz/h, for the isotope's tabulated quadrupole moment Q (Stone, IAEA, INDC(NDS)-0833, 2021). A site's number counts its element's sites in the structure's order."], "caution": "Some of these results are doubtful; see the notes after them.", "values": {"sites": {"Y": {"Vzz_1e21_V_per_m2": 10.0, "asymmetry": 0.52}, "Rh1": {"Vzz_1e21_V_per_m2": -9.88, "asymmetry": 0.1}, "Rh2": {"Vzz_1e21_V_per_m2": -4.92, "asymmetry": 0.59}, "Zn": {"Vzz_1e21_V_per_m2": 2.17, "asymmetry": 0.0, "isotope": "67Zn", "quadrupole_coupling_size_MHz": 6.41, "highest_NQR_line_MHz": 1.92}, "B": {"Vzz_1e21_V_per_m2": 0.31, "asymmetry": 0.64, "Vzz_axis": "at right angles to c", "isotope": "11B", "quadrupole_coupling_size_MHz": 0.305, "highest_NQR_line_MHz": 0.163}}}, "structure": {"cell": {"a": 9.467, "c": 3.151}, "sites": [["Y", "4g", 0.1762, 0.6762, 0], ["Rh", "2c", 0, 0.5, 0.5], ["Rh", "8j", 0.0693, 0.2203, 0.5], ["Zn", "2a", 0, 0, 0], ["B", "4g", 0.3765, 0.8765, 0]], "relaxed_in": "r²SCAN", "starting_structure": "a calculated one from the Alexandria database"}, "ground_state": {"method": "r²SCAN", "program": "dft", "energy_above_hull_meV_per_atom": 0, "magnetic_order": "none"}, "notes_on_the_results": {"notes": ["By Löwdin's projections, B's p orbital along the axis of Vzz holds 0.83 electrons, and the two across it 0.87 each on average. These counts move charge from anions to cations, so they compare only between sites with like neighbours, and to about 0.03 electron. In our tests an imbalance of under 0.2 electron followed the gradient poorly.", "At Y, Rh1, Rh2 and Zn, a coarser mesh of k-points may change the gradient by up to a quarter, or by 0.04 × 10²¹ V/m² where it is small."]}, "run_times": {"this_property": ["r²SCAN single point with electric field gradients, 2 runs (20 atoms): 14 s (324 k-points) and 20 s (640 k-points) on 16 vCPUs (AMD EPYC).", "r²SCAN single point (20 atoms, 324 k-points): 17 s on 16 vCPUs (AMD EPYC).", "Together these used 14 vCPU-minutes."]}}